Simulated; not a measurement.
{"formula": "BaLu2O4", "space_group": "Pnma", "property": "point defect", "of": {"defect": "La on Ba's site"}, "method": {"name": "r²SCAN supercell at one k-point, searched from several starting structures in PBEsol, relaxed in VASP, given its energies by single points in our DFT code, corrected for its size, and set against HSE06's band edges, with VASP's changes of energy in a larger supercell of 168 atoms", "program": "VASP 6.6.1 for the supercells' structures, with our DFT code for their energies, our DFT code for the band edges and the permittivity, and pydefect 0.10.1 for the correction", "known_error": "Twenty donors' levels were 0.15 eV from measured ones on average, but the seven deeper than 0.1 eV were 0.4 off and the worst 1.4; formation energies were 0.5 eV off for Schottky and Frenkel pairs, nearly all in halides, and a like calculation of neutral oxygen vacancies was 0.8 eV off; those tests had no larger supercell. All those tests but the oxygen vacancies' had VASP's energies for the supercells, and not our DFT code's. The cells weren't relaxed again in our DFT code, which would usually change the energies only slightly."}, "notes": ["Charges from +1 to −1 were calculated, in a supercell of 84 atoms whose images lie 10.1 Å apart. There, at one mean-value k-point, away from Γ, VASP relaxed 20 defect structures with PBEsol, and then, with r²SCAN, the best at each charge that the defect held. A relaxation stops, often at its first step in the second functional, once it is predicted to gain under 4 meV more in the first or 8 meV in the second, and that gain is counted. One that runs out of steps may have up to 50 meV left. The size correction (after Kumagai and Oba) uses a static permittivity of 16.3 to 18.8 by axis.", "The remaining notes are on the crystal's structure and ground state.", "The gap in r²SCAN is typically 20 to 30% too narrow, by our tests."], "caution": "Some of these results are doubtful; see the notes after them.", "values": {"host_band_gap_eV": 4.69, "stable_charges": [1, 0], "further_charges_may_be_stable": true, "transition_levels": [{"charges": "+1/0", "above_valence_band_eV": null, "below_conduction_band_eV": null}], "formation_energy_with_fermi_level_at_valence_band_top_eV": {"+1": -3.44, "0": null}, "formation_energy_with_fermi_level_in_mid_gap_eV": -1.09, "growth_for_these_energies": {"favours_the_defect": "most", "chemical_potentials_from_elements_at_0_K_eV": {"La": -0.69, "Ba": 0.0}, "in_equilibrium_with": ["elemental Ba", "solid Lu₂O₃ from the Materials Project", "solid BaLa₂Lu₂O₇ (structure by analogy)"]}, "unpaired_electrons": {"+1": 0, "0": 1}}, "structure": {"cell": {"a": 10.299, "b": 3.379, "c": 11.93}, "sites": [["Ba", "4c", 0.2463, 0.25, 0.1499], ["Lu", "4c", 0.0724, 0.25, 0.3897], ["Lu", "4c", 0.0782, 0.25, 0.8921], ["O", "4c", 0.07, 0.25, 0.5738], ["O", "4c", 0.2908, 0.25, 0.8461], ["O", "4c", 0.3866, 0.25, 0.5179], ["O", "4c", 0.4804, 0.25, 0.2825]], "relaxed_in": "r²SCAN", "starting_structure": "a calculated one from the Materials Project"}, "ground_state": {"method": "r²SCAN", "program": "our DFT code", "energy_above_hull_meV_per_atom": 0, "magnetic_order": "none"}, "notes_on_the_results": {"notes": ["Aligned by the mean electrostatic potential, HSE06's valence-band top lies 0.92 eV below r²SCAN's, and its conduction-band bottom 0.28 eV above r²SCAN's, whose gap is 3.50 eV with the supercell's settings. Unless it is said below, a deep level stays put while those edges move, so its depth changes by that edge's shift.", "The formation energies and levels are from single points in our DFT code with r²SCAN, at the same k-point, on the structures that VASP relaxed: the perfect cell's and the defect's at charges of +1, 0 and −1, and also as the trapped electron distorts it. The elements' energies are our DFT code's too, as the chemical potentials are. The structures, the spins, the orbitals that decide which states count, the changes in the larger supercell and the relaxation that follows a capture are VASP's. So are r²SCAN's own gap and band edges above.", "With r²SCAN, VASP also relaxed the states that are stable or nearly so in a larger supercell, of 168 atoms whose images lie 14.5 Å apart, and corrected them likewise. That changed their energies by −0.01 eV at +1 and +0.02 eV at 0 with the electron trapped. The results include those changes, while the structures, the relaxation that follows a capture and any other state's energy are the first cell's. Counting from the valence-band top, the first cell alone gave (+1/0) at 4.25 eV. Not all of that is settled.", "It isn't known whether the defect can turn negative.", "At a charge of +1, it has 8 O at 2.48 to 2.81 Å, where Ba had 8 O at 2.68 to 2.91 Å. At a charge of 0 the defect has the localised electron. 52% of its orbital is on one La, with 24% in all on two Ba nearby. The La's 8 bonds to O, of 2.48 to 2.81 Å, change by between −0.02 and +0.11 Å.", "The following capture's numbers are only for information, and aren't settled, since the energy of one of its two charges isn't. At a charge of 0 the defect can capture a hole from the valence-band top, which frees 4.28 eV. The atoms then move, by 1.6 amu^½ Å in mass-weighted distance, and give 0.62 eV to phonons, so the emission peaks at 3.66 eV. Of that relaxation, 0.31 eV is the correction for the cell's size, mostly for the ions' polarisation beyond it. The motion and its forces are only those within the cell. By the forces that set off that motion, the phonons' mean energy is 53 meV, and so the Huang–Rhys factor is 12. That makes the band 0.43 eV wide at half its height in the cold, and 0.49 eV at 300 K. The two states' parabolas cross 5.4 eV up, which is the classical barrier to capture without light. Any error in HSE06's gap passes into these energies.", "Where La has a partly filled d or f shell, its levels are less sure, since r²SCAN misplaces such a shell. At a charge of −1 the extra electrons spread widely from each of the search's usual starting structures that settled in PBEsol, whose conduction band lies too low. So four distorted starting structures were relaxed again at a k-point where that band lies 1.00 eV higher. None gave a settled structure with those electrons localised in the gap. A DX centre isn't ruled out.", "At a charge of 0 the electron settles on La, whose empty 4f levels r²SCAN puts too low, so that charge's energy and levels aren't settled.", "These numbers aren't settled, and are only for information. With the Fermi level at the valence-band top, the formation energy came out at 0.84 eV at a charge of 0. A localised carrier's energy is from an orbital of the distorted cell without it, and moves with its band edge from r²SCAN to HSE06. Counted from the valence-band top, the runs put the level (+1/0) at 4.28 eV.", "O₂ is taken as no richer than at 1000 K and 1 bar, and all else is at 0 K. With the Fermi level less than 3.44 eV above the valence-band top its energy is below zero, so it would form until it had pushed the Fermi level back.", "Only the nearest neighbours are listed, so longer bonds may be left out. HSE06 often makes so wide a gap too narrow, by a few tenths of an eV or, in the widest, by over 2 eV, so levels may lie further from one edge or both than is given, and one just inside the true gap may be missed. The edges' error also passes into the formation energies of charged states, and of those with a shallow or localised carrier.", "Since r²SCAN puts La's 4f levels too low, the charge of 0 may not be stable at all.", "The remaining notes are on the crystal's structure and ground state.", "Learned potentials relaxed some other structures of this formula and put them higher, and DFT didn't calculate them, so one may still be lower."]}, "run_times": {"this_property": ["Our DFT code, r²SCAN single point, 6 runs: from 30 s (84 atoms, 1 k-point, charged cell) to 3.9 min (84 atoms, 1 k-point, spin-polarised) on 4 vCPUs (Intel Xeon), summing to 8.4 min.", "Our DFT code, HSE06 single point with band energies (28 atoms, 12 k-points, bands at 3 k-points): 2.3 min on 16 vCPUs (AMD EPYC).", "Our DFT code, r²SCAN single point with band energies (28 atoms, 48 k-points, bands at 4 k-points): 24 s on 4 vCPUs (AMD EPYC 9R45).", "Our DFT code, r²SCAN DFPT Γ-point phonons, permittivity and Born charges with their ground state (28 atoms, 24 k-points, further k-points of its own for the field's response): 7 s on one H100 GPU.", "pydefect, finite-size charge corrections, 29 runs: 2 to 6 s each on 4 vCPUs, summing to 1.8 min.", "Our DFT code, r²SCAN single point with band energies (28 atoms, 48 k-points, bands at 13 k-points): 2.0 min on 4 vCPUs (Intel Xeon).", "Its runs, timed or not, include those on the perfect crystal, and any on an element, but not those behind its hull of competing phases."]}}